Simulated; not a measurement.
{"material": "amorphous Ti₈₃Pb₁₇ oxide", "nominal_atomic_percent": {"O": 64.66, "Pb": 6.01, "Ti": 29.33}, "how_its_cells_were_made": "The learned potential PET-MAD-S 1.6 cooled 6 melts of about 99 atoms (starting temperature 2900 to 3500 K) at 65 to 77 K/ps, with its pressure corrected to DFT's, to 45% of their starting temperature, and then to 300 K in a few ps. VASP, in r²SCAN+rVV10 without spin, then relaxed each glass's atoms and volume at 0 K. Springs kept the hot anions from pairing. So fast a quench leaves more disorder than a real glass has, and the composition may really crystallise or unmix.", "cell": "Number 6 of 6. One cell's values scatter about the glass's.", "atoms_in_the_cell": {"O": 64, "Pb": 6, "Ti": 29}, "structure": {"method": "A learned potential's quench, last relaxed in r²SCAN+rVV10 by our DFT code.", "cubic_cell_side_angstrom": 10.73, "positions_angstrom": {"O": [[6.58, 8.95, 6.34], [6.17, 7.02, 8.22], [2.57, 0.43, 7.57], [2.01, 7.62, 6.13], [9.07, 2.68, 2.2], [2.38, 9.89, 4.99], [6.99, 9.55, 3.85], [4.5, 6.53, 10.31], [0.47, 8.61, 7.7], [1.78, 2.49, 5.71], [4.5, 3.39, 4.97], [9.46, 4.96, 4.49], [0.54, 5.81, 2.1], [9.2, 3.3, 7.5], [3.76, 9.05, 7.41], [2.96, 1.9, 3.16], [1.78, 0.57, 10.49], [8.96, 6.05, 6.96], [7.66, 0.44, 9.7], [6.83, 7.64, 10.72], [6.57, 2.5, 0.04], [2.74, 4.28, 7.83], [6.37, 5.29, 0.94], [4.27, 2.28, 7.56], [2.08, 5.33, 10.59], [5.31, 6.16, 3.29], [10.1, 0.33, 8.86], [9.16, 2.42, 10.02], [0.8, 2.88, 0.73], [6.71, 2.27, 8.01], [2.56, 9.89, 1.92], [6.96, 3.94, 3.48], [5.66, 9.49, 8.96], [3.09, 4.44, 2.48], [8.44, 8.72, 8.7], [3.44, 8.93, 10.23], [6.71, 1.55, 4.91], [8.4, 0.37, 6.96], [9.24, 2.59, 5.05], [4.61, 10.5, 3.78], [4.31, 5.88, 5.83], [8.93, 0.14, 4.44], [0.27, 10.65, 6.36], [9.98, 0.71, 0.98], [6.87, 6.48, 5.46], [4.74, 0.53, 1.32], [0.59, 0.81, 3.55], [4.42, 0.87, 9.59], [9.1, 8.46, 6.23], [2.0, 5.1, 4.83], [7.06, 1.25, 2.35], [0.82, 3.51, 3.22], [0.66, 5.65, 6.95], [0.07, 7.2, 4.53], [0.95, 2.5, 8.64], [5.45, 4.52, 8.96], [5.51, 0.44, 6.48], [5.23, 8.54, 1.94], [3.86, 3.36, 10.4], [7.94, 7.05, 2.47], [7.52, 9.98, 1.05], [3.28, 6.64, 8.23], [8.22, 5.39, 9.7], [6.83, 3.98, 6.08]], "Pb": [[10.42, 4.71, 8.91], [4.72, 8.32, 4.99], [3.07, 7.6, 1.38], [9.11, 9.03, 2.88], [8.64, 5.0, 1.4], [5.08, 3.1, 1.86]], "Ti": [[3.37, 10.62, 0.23], [1.93, 9.54, 6.7], [5.9, 10.29, 2.39], [8.65, 4.37, 6.08], [5.66, 2.42, 6.26], [0.04, 2.03, 2.21], [10.67, 7.24, 6.35], [2.83, 0.1, 3.45], [8.08, 1.2, 0.66], [6.56, 5.86, 9.79], [4.5, 7.88, 8.92], [4.44, 0.06, 7.92], [2.67, 3.4, 4.23], [10.33, 1.05, 5.1], [2.32, 2.42, 7.44], [1.65, 4.46, 1.43], [7.85, 2.44, 3.69], [5.67, 5.2, 4.81], [8.43, 1.73, 8.4], [0.26, 1.43, 10.04], [0.36, 5.45, 3.93], [7.52, 7.43, 6.87], [6.3, 6.95, 1.85], [2.59, 5.92, 6.61], [3.55, 5.01, 9.45], [7.21, 9.29, 9.94], [7.23, 10.5, 5.5], [9.67, 9.72, 7.65], [5.36, 2.65, 9.45]]}}, "density": {"method": "The volume that VASP's r²SCAN+rVV10 gave after the learned potential's quench.", "known_error": "It was 4% from the measured density (root mean square) in 45 oxide glasses and dense films.", "g_per_cm3": 4.91}, "thermal_conductivity": {"method": "Calculated by the harmonic theory of Allen and Feldman, in r²SCAN+rVV10 without spin, by our plane-wave PAW DFT code. That relaxed the cell's atoms again at its volume, to 0.003 eV/Å, and found its force constants by perturbation theory, at 500 eV and Γ. They were interpolated to 4×4×4 wavevectors, with the long-ranged forces of the Born charges. A mode's diffusivity sums its couplings to the others by the heat flux, and we gave that sum's delta function a Gaussian's standard deviation of 1.2 meV, which is four spacings of the lower half of the modes. The modes have Bose–Einstein statistics, and the structure is frozen at every temperature. Anharmonicity, the long free paths of sound waves, any electrons' heat and a film's interfaces are left out.", "known_error": "It usually reads low, and it failed its check on films. For about 55 bulk oxide glasses at room temperature, it gave a median 0.8 of the measured value, and 0.65 to 1.1 for eight in ten. About a quarter of those were measured as diffusivities, which we multiplied by our own heat capacities. For 19 oxide and nitride films the median was 0.8 too, but that range was 0.5 to 1.6, and it predicted the changes between one laboratory's films no better than assuming none. In–Zn and In–Ga–Zn oxides read 0.45 to 0.75, and no oxide of Hf or Zr could be checked. Other temperatures are nearly unchecked, and the cold values can be much lower still, as Si₃N₄'s was at 100 K.", "at_300_k_w_per_m_k": 1.01, "along_x_y_and_z_at_300_k_w_per_m_k": [0.975, 1.04, 1.01], "by_temperature_w_per_m_k": {"100 K": 0.432, "150 K": 0.654, "200 K": 0.814, "250 K": 0.927, "300 K": 1.01, "400 K": 1.1, "500 K": 1.16, "600 K": 1.19}}, "dielectric_response": {"method": "Perturbation theory in r²SCAN+rVV10 by our DFT code, on a shifted 2×2×2 mesh, with the ions' part from the harmonic modes at Γ. One soft mode can dominate that part in a cell.", "known_error": "These weren't themselves checked against measurements. In 356 oxide cells both constants were a median 2% above those of a method in VASP, whose static constant erred by about 25% against measured oxides. That one was 1.6 to 1.8 times too high for five of nine films with much La or Zr, and only 0.4 to 0.6 of the four highest measured constants, those of Nb₂O₅, SrTa₂O₆, LaLuO₃ and a bismuth borate.", "electronic_dielectric_constant": 5.51, "static_dielectric_constant": 38.0, "mean_born_charges_e": {"O": -2.72, "Pb": 3.36, "Ti": 5.31}}, "run_times": ["r²SCAN+rVV10 relaxation, perturbation theory with a field and Allen–Feldman sums in our DFT code (99 atoms): 605 s on 16 vCPUs (AMD EPYC)."]}